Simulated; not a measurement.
{"formula": "AgMg3S4", "space_group": "Pm-3m", "property": "optical response and colour of a metal", "method": {"name": "r²SCAN", "program": "dft", "known_error": "In our tests on 21 metals, its reflectance near 633 nm missed the measured one by 4 percentage points in the median, but by 19 to 28 in copper, TiN and AuAl₂, and in an earlier test by 38 in VN."}, "notes": ["The spectrum is that of independent particles, without local fields or spin–orbit coupling. The free electrons' damping isn't calculated, but taken as 0.1 eV. The transitions between bands are smeared by 0.1 eV, and their lifetimes, which would smooth peaks and dips, are left out.", "A reflectance is a flat surface's at normal incidence, and the colour is that of its mirror reflection in daylight. They and ε are means over polarisations. The film is free-standing and has that mean ε, and the sunlight is AM1.5G. The sphere is far smaller than the wavelength, and a value for a range is a mean over photon energy. The dip is the lowest clear local minimum from 390 to 750 nm, and its place is only rough.", "The lowest plasmon is taken as the first energy at which ε₁ rises through zero with an ε₂ under 2, or under 5 if that zero is sharp. The strongest peak of energy loss can lie far higher."], "values": {"unscreened_plasma_energy_of_free_electrons_eV": 3.45, "lowest_plasmon_eV": 1.48, "interband_onset_eV": null, "width_of_clear_window_above_plasmon_eV": 0.0, "reflectance_percent": {"450 nm": 8, "550 nm": 9, "633 nm": 8, "650 nm": 10}, "permittivity_at_633_nm": {"ε1": 1.5, "ε2": 1.7}, "dip_in_reflectance": {"wavelength_nm": 490, "reflectance_percent": 6}, "interband_ε2": {"0.5 eV": 8.6, "0.75 eV": 10, "1 eV": 2.8, "1.25 eV": 0.98, "1.5 eV": 1.1, "2 eV": 1.5, "3 eV": 0.32, "5 eV": 2.3}, "colour_CIELAB": {"L*": 34, "a*": 2, "b*": 1, "C*": 2}, "sunlight_absorbed_by_an_opaque_piece_percent": 66, "daylight_through_a_10_nm_film_percent": 85, "absorption_of_a_small_sphere_in_water_um2_per_um3": {"400 to 700 nm": 8.3, "700 to 1350 nm": 27}, "mean_interband_ε2_from_800_to_2500_nm": 4.6}, "structure": {"cell": {"a": 5.219}, "sites": [["Ag", "1a", 0, 0, 0], ["Mg", "3c", 0, 0.5, 0.5], ["S", "1b", 0.5, 0.5, 0.5], ["S", "3d", 0.5, 0, 0]], "relaxed_in": "r²SCAN", "starting_structure": "a calculated one, made by putting other elements into a structure from the Materials Project or the Crystallography Open Database and relaxing it with the learned potential PET-OMat"}, "ground_state": {"method": "r²SCAN", "program": "dft", "energy_above_hull_meV_per_atom": 23, "magnetic_order": "none"}, "notes_on_the_results": {"notes": ["With the transitions between bands, the lowest plasmon lies at 1.48 eV, where the mean ε₁ rises through zero and ε₂, with the free electrons' part, is 1.4.", "Up to 8 eV, the mean ε₂ of the transitions between bands has local peaks of 11 at 0.6 eV, 2.2 at 1.7 eV and 10 at 6.7 eV. It is already over 1 at 0.3 eV, the lowest energy that is looked at, so no onset is given. But it falls under 1 higher up. Counting only energies below 5 eV, it stays there longest from 2.50 eV, and that stretch ends at 4.60 eV. It stays under 1 from the plasmon up to 1.49 eV, which is a clear window of 0.00 eV, less than the transitions are smeared by.", "Between 0.5 and 5 eV, a small sphere of it in water absorbs with its most prominent peak at 1.29 eV, where its cross-section for each volume is 95 μm² per μm³ and ε is −3.3 + 1.4i. The sphere's plasmon needs ε₁ near −3.5 and a small ε₂."]}, "run_times": {"this_property": ["r²SCAN single point with independent-particle optics (8 atoms, 500 k-points, 80 bands, k·p interpolation between the k-points): 27 s on 4 vCPUs (AMD EPYC)."]}}